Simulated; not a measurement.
{"molecule": "ZnEt(NiPr2)", "what": "The cross section and rate for the ionisation of (diisopropylamido)(ethyl)zinc by electrons, with its polarisability, in the gas", "formula": "C8H19NZn", "ligands": {"Et": "ethyl", "NiPr2": "diisopropylamido"}, "about": "Each species is calculated as one molecule in vacuum, in its lowest form found. Molecules are chosen to fill series, and some have never been made.", "series": ["The ions of Zn(NiPr2)X, in the gas", "The ions of ZnEtX, in the gas"], "method": {"structure": "The lowest form found of the neutral, a singlet, from starts that the learned potential OrbMol-v2 proposed. It was relaxed in ωB97X-D3(BJ), in PySCF.", "cross_section": "The binary-encounter-Bethe (BEB) model of Kim and Rudd (Phys. Rev. A 50, 3954), a formula with no fitted constant, on the binding and kinetic energies of Hartree–Fock orbitals from PySCF 2.15.1. Those are in def2-TZVP. The level with the largest share (99%) of the orbital that ωB97X-D3(BJ)'s ion lacks is moved to ωB97M-V's vertical ionisation energy, as is any that lies above that, and the others keep Hartree–Fock's energies, which are often too deep. The rates depend strongly on those levels, so they're rougher than the peak. It's the total over all the ions that a collision gives, but leaves out excitation followed by autoionisation. Orbitals of like energies are listed together. Atoms beyond Ne have that basis uncontracted, and SBKJC core potentials, after Huo and Kim (Chem. Phys. Lett. 319, 576). Ionisation from those cores is left out.", "on_G₀W₀'s_levels": "The same sum, on ωB97X-D3(BJ)'s orbitals in that basis, with their binding energies from PySCF's G₀W₀ (density-fitted, by analytic continuation), and with no level moved. Each estimates a band of the photoelectron spectrum, without spin–orbit coupling, though beyond about 20 eV a real band often breaks up into satellites. Levels that DFT puts deeper than 40 eV only keep DFT's energies, and are marked so. A level's make-up is Löwdin's, in the free atoms' orbitals.", "dipole_and_polarisability": "ωB97M-V without its VV10 term, in PySCF, with all electrons in x2c-TZVPPall and diffuse functions. The polarisability is the electronic part alone, from the dipole in small static fields."}, "checks_against_measurements": ["On 13 measured peak cross sections of main-group molecules (etchants, CO2 and halides of Si, Ga, Ge and Sn), BEB on Hartree–Fock's levels is off by a mean of 1.54 Å² (20.6%), and it misses the limits that were set beforehand (20% in values, 50% in their differences, and 85% of those with the right sign). Its mean signed error is -9.8%, and its largest is 3.71 Å². Its differences between related molecules are 38% off, and 10 of the 11 that are clearly not zero have the right sign. On those 13, BEB on G₀W₀'s levels is off by 22.7%, and misses the limits too. On 7 more (alcohols, oxides of nitrogen and C2H2), which are too few to judge, the two are off by 12.5% and 20.6%, or 16.1% and 19.5% with a rough value for SiMe4.", "The rates, and the cross sections away from the peak, aren't checked.", "On 240 measured photoelectron bands up to 20 eV, of 50 small closed-shell molecules with no metal (matched in order), G₀W₀ is off by a mean of 0.24 eV (1.6%) and at most 1.0 eV, which passes the limit of 3% that was set beforehand. On 58 measured first bands of closed shells, many with heavy atoms, G₀W₀ is off by a mean of 0.15 eV (1.3%) and at most 0.5 eV, which passes the limit of 3% that was set beforehand. Radicals' aren't checked.", "On 16 measured polarisabilities (of hydrides, halides, three metallocenes and OsO4), ωB97M-V is off by a mean of 0.31 Å³ (3.6%), which passes the limit of 6% that was set beforehand, as do its trends. It had no case like this one, so this counts as unchecked."], "vertical_ionisation_energy_eV": {"ωB97M-V": 7.24, "PBE0-D3(BJ)": 7.06, "r²SCAN-D4": 7.01, "B2GP-PLYP-D3(BJ)": 7.24}, "Hartree–Fock_orbitals_[binding_eV,kinetic_eV,electrons]": [[8.6, 46.3, 2, "moved to the ionisation energy"], [9.9, 33.7, 2], [11.6, 41.4, 2], [12.5, 39.2, 2], [12.8, 29.1, 2], [12.8, 33.6, 2], [13.3, 31.7, 4], [13.4, 35.1, 4], [14.5, 27.1, 4], [15.0, 32.2, 2], [15.2, 27.5, 4], [15.5, 32.2, 2], [15.8, 26.9, 2], [16.3, 28.9, 2], [16.8, 28.2, 2], [17.6, 32.8, 2], [19.7, 123.3, 2], [21.0, 205.1, 4], [21.1, 296.2, 6], [21.7, 60.9, 2], [22.4, 77.9, 2], [25.2, 35.0, 4], [26.3, 43.4, 2], [27.0, 35.9, 2], [28.7, 36.0, 2], [32.0, 44.1, 2], [105.6, 151.2, 6], [157.9, 79.2, 2], [305.2, 435.9, 16], [421.7, 601.9, 2]], "BEB_cross_section_Å²": {"8 eV": 0.166, "10 eV": 0.631, "12 eV": 1.32, "15 eV": 3.39, "20 eV": 9.01, "30 eV": 17.4, "50 eV": 24.6, "70 eV": 26.3, "100 eV": 25.8, "200 eV": 20.9, "500 eV": 12.6, "1000 eV": 7.76}, "its_peak": {"eV": 77, "Å²": 26.4}, "BEB_rate_coefficient_for_Maxwellian_electrons_m³_per_s": {"kT = 2 eV": {"value": 9e-16, "with_the_methods'_highest_and_lowest_ionisation_energies": [9e-16, 1e-15]}, "kT = 3 eV": {"value": 5.7e-15, "with_the_methods'_highest_and_lowest_ionisation_energies": [5.7e-15, 6.1e-15]}, "kT = 5 eV": {"value": 3.4e-14, "with_the_methods'_highest_and_lowest_ionisation_energies": [3.4e-14, 3.5e-14]}, "kT = 10 eV": {"value": 1.8e-13, "with_the_methods'_highest_and_lowest_ionisation_energies": [1.8e-13, 1.8e-13]}}, "on_G₀W₀'s_levels": {"G₀W₀_levels_[binding_eV,kinetic_eV,electrons,make-up]": [[7.5, 49.6, 2, "74% N 2p"], [9.4, 36.1, 2, "61% C 2p"], [10.9, 45.2, 2, "34% C 2p, 21% H 1s"], [11.6, 40.4, 2, "66% C 2p"], [12.1, 34.1, 4, "58% C 2p, 37% H 1s"], [12.4, 31.5, 2, "51% C 2p, 42% H 1s"], [12.5, 43.0, 2, "51% C 2p, 30% H 1s"], [12.6, 36.9, 4, "66% C 2p, 26% H 1s"], [13.7, 28.8, 4, "58% C 2p, 37% H 1s"], [14.0, 45.8, 2, "53% C 2p, 33% H 1s"], [14.2, 32.7, 4, "64% C 2p, 28% H 1s"], [14.3, 40.0, 2, "64% C 2p, 23% H 1s"], [14.7, 45.1, 2, "60% C 2p, 30% H 1s"], [15.1, 38.0, 2, "62% C 2p, 24% H 1s"], [15.5, 41.4, 2, "65% C 2p, 22% H 1s"], [15.8, 163.3, 2, "48% Zn 3d, 33% C 2p"], [16.3, 226.2, 2, "73% Zn 3d"], [16.3, 280.9, 6, "92% Zn 3d"], [16.6, 148.7, 2, "45% Zn 3d, 32% C 2p"], [18.3, 51.1, 2, "32% C 2p, 24% H 1s"], [19.3, 38.8, 2, "32% C 2s, 29% H 1s"], [19.8, 42.7, 2, "38% C 2s, 34% H 1s"], [22.2, 35.7, 4, "48% C 2s, 33% H 1s"], [22.8, 43.0, 2, "36% C 2s, 23% H 1s"], [23.6, 35.9, 2, "61% C 2s, 30% H 1s"], [24.8, 36.8, 2, "60% C 2s, 21% H 1s"], [27.1, 44.4, 2, "38% C 2s, 34% N 2s"], [90.0, 150.6, 6, "100% Zn 3p", "DFT's"], [137.3, 78.8, 2, "99% Zn 3s", "DFT's"], [279.4, 435.5, 16, "99% C 1s", "DFT's"], [390.9, 601.4, 2, "100% N 1s", "DFT's"]], "BEB_cross_section_Å²": {"8 eV": 0.0905, "10 eV": 0.569, "12 eV": 1.34, "15 eV": 4.24, "20 eV": 10.5, "30 eV": 19.6, "50 eV": 27.2, "70 eV": 29.0, "100 eV": 28.4, "200 eV": 23.1, "500 eV": 14.0, "1000 eV": 8.62}, "its_peak": {"eV": 76, "Å²": 29.1}, "BEB_rate_coefficient_for_Maxwellian_electrons_m³_per_s": {"kT = 2 eV": 9.2e-16, "kT = 3 eV": 6.4e-15, "kT = 5 eV": 3.9e-14, "kT = 10 eV": 2e-13}, "agreement": "Its first level, at 7.51 eV, is 4% above ωB97M-V's vertical ionisation energy. Its peak is 10% above that on Hartree–Fock's levels, and its rate at kT = 3 eV is 12% above theirs."}, "in_ωB97M-V": {"dipole_moment_D": 0.25, "mean_polarisability_Å³": 20.1}, "atoms_in_ωB97X-D3(BJ)_Å": "Zn 0.000 0.000 0.000; C 2.331 1.653 -0.586; C 1.671 0.833 0.535; H 3.282 2.111 -0.262; H 2.557 1.033 -1.469; H 1.680 2.474 -0.931; H 1.485 1.478 1.413; H 2.365 0.049 0.885; C -3.246 0.433 -1.953; C -2.055 -0.534 -1.916; C -0.919 -0.008 -2.793; N -1.562 -0.761 -0.567; C -2.369 -1.612 0.292; C -2.254 -3.098 -0.078; C -1.964 -1.396 1.749; H -3.649 0.539 -2.974; H -2.934 1.429 -1.595; H -4.065 0.085 -1.305; H -2.389 -1.495 -2.357; H -0.082 -0.725 -2.827; H -1.253 0.180 -3.825; H -0.540 0.955 -2.400; H -3.436 -1.325 0.204; H -2.517 -3.270 -1.132; H -1.218 -3.444 0.073; H -2.924 -3.719 0.540; H -2.551 -2.027 2.434; H -0.900 -1.665 1.898; H -2.103 -0.343 2.045", "run_times": ["ωB97X-D3(BJ) relaxations of a neutral species, with its vibrations, and its single points in four functionals and with spin–orbit coupling, and its ions at that structure, its Hartree–Fock orbitals and its dipole in small fields, in PySCF (29 atoms): 1,593 s on 16 vCPUs (AMD EPYC).", "ωB97X-D3(BJ) single points of a neutral and its cation, with the neutral's Hartree–Fock orbitals and G0W0 levels, in PySCF (29 atoms): 485 s on 16 vCPUs (AMD EPYC)."]}